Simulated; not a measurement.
{"formula": "KLiAg2Cl4", "space_group": "I222", "property": "refractive index and optical absorption", "method": {"name": "r²SCAN+rVV10 by independent particles, moved to HSE06's gap, without excitons, local fields, phonons or spin–orbit coupling", "program": "dft", "known_error": "In our tests on 54 crystals with direct gaps over 1.2 eV, it missed the refractive index measured below the gap by 3% on average, while Abbe numbers were about a quarter too high, and absorption near the edge was often only half the measured."}, "notes": ["The onsets share the error of HSE06's gap. In our tests on 80 compounds of Cu or Ag, HSE06 missed the measured gap by 0.35 eV on average, and was usually too narrow.", "Coordinates of k are in the reciprocal axes of the conventional cell.", "The remaining notes are on the crystal's structure and ground state.", "r²SCAN+rVV10 puts Cu's and Ag's filled d levels too high, so such a compound's gap is typically 1 to 2 eV too narrow, and can close."], "structure": {"cell": {"a": 6.857, "b": 7.061, "c": 7.634}, "sites": [["K", "2a", 0, 0, 0], ["Li", "2c", 0, 0, 0.5], ["Ag", "4j", 0, 0.5, 0.1913], ["Cl", "8k", 0.2042, 0.2024, 0.341]], "relaxed_in": "r²SCAN+rVV10", "starting_structure": "a calculated one from the Alexandria database"}, "values": {"refractive_index_at_long_wavelengths": 1.83, "electronic_permittivity": 3.34, "refractive_index_at_589_nm": 1.87, "refractive_index_at_589_nm_by_polarisation": {"along a": 1.91, "along b": 1.89, "along c": 1.81}, "birefringence_at_long_wavelengths": 0.093, "birefringence_at_589_nm": 0.102, "abbe_number": 26, "onset_of_direct_absorption_at_1_per_μm_eV": 3.96, "onset_above_band_gap_eV": 1.24, "onset_of_direct_absorption_at_10_per_μm_eV": 4.7, "direct_absorption_at_589_nm_per_μm": 0, "efficiency_of_an_ideal_solar_cell_0.5_μm_thick_by_direct_absorption_percent": 0.1}, "ground_state": {"method": "r²SCAN+rVV10", "program": "dft", "energy_above_hull_meV_per_atom": 24, "magnetic_order": "none"}, "notes_on_the_results": {"notes": ["Every transition is moved up by 0.96 eV, which makes the least direct gap 3.84 eV, as in HSE06. The band gap in HSE06 is 2.72 eV, and without phonons nothing is absorbed between the two.", "The transition across r²SCAN+rVV10's least direct gap, at a point near k = (0, 0, 0.33), is weak: its Kane energy 2|p|²/m is 0.17 eV, as a mean over polarisations (0.00 along a, 0.00 along b and 0.51 along c). The first transition at that point whose mean Kane energy is 1 eV or more lies 1.22 eV higher.", "Some polarisation reaches 1 per μm at 3.86 eV, and at 4.17 eV all of them do, a spread of 0.31 eV. By axis, it is first reached at 4.17 eV along a, 4.02 eV along b and 3.86 eV along c.", "Up to 11 eV, the mean ε₂, smoothed by 0.1 eV, has peaks of 2.2 at 5.0 eV, 3.2 at 6.1 eV and 2.5 at 7.7 eV.", "Sunlight (AM1.5G) offers 3.8 mA/cm² above the band gap of 2.72 eV, of which a film 500 nm thick on a mirror, with no reflection at its front, absorbs 0.0 by direct transitions. With only the radiative loss of a perfect absorber with that gap, a film's efficiency would be 0.1%. With so indirect a gap a real film also absorbs with a phonon's help, as silicon does, and could be far more efficient."]}, "run_times": {"this_property": ["HSE06 single point with band energies (8 atoms, 4×4×4 k-mesh, bands at 1 k-point): 9 s on 16 vCPUs (AMD EPYC).", "r²SCAN+rVV10 single point with independent-particle optics (8 atoms, 108 k-points, 74 bands, k·p interpolation between the k-points): 29 s on 4 vCPUs (Intel Xeon).", "r²SCAN+rVV10 single point with independent-particle optics (8 atoms, 108 k-points, 1 k-point for the optics, 17 empty bands): 16 s on 4 vCPUs (Intel Xeon).", "Together these used 5.4 vCPU-minutes."]}}